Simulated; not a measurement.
{"material": "amorphous SiO₂/largely crystalline HfO₂ with an oxide layer of 50% Al and 50% Ge", "family": "dipole layers between amorphous silica and largely crystalline hafnia", "design": {"dopant": "Ge", "codopant": "Al", "share": 50}, "added_cations_1e14_per_cm2": {"Al": 3.63, "Ge": 3.63}, "method": "Learned potentials made this structure. NEP89 quenched the two films, and PET-MAD relaxed them, and then, with every mass set to 25 u, melted the middle of the stack at 5000 K, held it at 3200 K for 4.5 ps, cooled it to 1400 K in 9 ps and then to 100 K, and relaxed it. r²SCAN at 500 eV (PAW, Γ point, dipole correction) then relaxed it for up to 12 steps, towards 0.12 eV/Å. Atoms tagged 0 stayed where the potentials put them, and those tagged 2 moved as one body. The undoped stacks' and crystalline oxides' values were calculated beforehand in the DFT code, with the same PAW files. A threshold shift is the vacuum step of a blank, which is the same stack with a layer of HfO₂, less this stack's.", "check_against_measurements": "This method missed its check: for six elements, differences between mean shifts were 0.32 V off, where 0.25 was allowed and predicting no change gives 0.44. That supports a large change's direction, and not its size. The other quantities are unchecked. Measured with Al alone, in other stacks: +40 mV for each 10¹⁴/cm² (Suarez-Segovia et al., IEEE Electron Device Letters), and +0.12 V for 0.56 nm of its oxide (Zheng et al., IEEE Transactions on Electron Devices, 2022). No measured shift was compared for Ge.", "limits": "There is no silicon channel, gate metal or fixed charge, and the layer was put at the interface by hand. The potentials have no explicit long-range electrostatics. PET-MAD's energies favour large dipoles more than r²SCAN's do, so it probably exaggerates differences between layers. The slab's free faces can set its gap. The melt's height is fixed by an assumed volume for each oxide, which the added thickness mostly repeats.", "note": "This is one small glass. Its step scatters from glass to glass by 0.6 to 1.2 V, depending on the layer, so only the mean of many is a prediction. A state's shares are as the DFT code divides it among the atoms, and another division would give other shares.", "zero_of_the_shifts": "The blank only adds HfO₂ to HfO₂, which should shift nothing, yet its vacuum step lies 0.26 ± 0.05 V from that of the stack with no layer, for an unknown cause. So the zero of these shifts is unsure by about that much, and those from the blank were mostly more negative than the measured ones.", "threshold_shift_of_all_cells_V": {"mean": 0.237, "standard_error": 0.084, "cells": 124, "mean_from_the_stack_with_no_layer": 0.502}, "left_out_of_the_mean_because": "the gap was under 0.2 eV", "r2SCAN": {"vacuum_step_hafnia_less_silica_eV": -3.874, "slab_gap_eV": 0.027, "highest_filled_state_shares": {"O": 0.96, "Si": 0.04, "Hf": 0.0, "Al": 0.0, "Ge": 0.0}, "lowest_empty_state_shares": {"O": 0.51, "Si": 0.01, "Hf": 0.34, "Al": 0.01, "Ge": 0.13}, "threshold_shift_V": 2.858, "largest_force_left_eV_per_angstrom": 0.101, "dopants": {"Al": {"effective_coordination_number": 4.51, "oxygen_bond_angstrom": 1.803, "share_of_its_oxygens_on_Si": 0.47, "share_of_its_oxygens_on_Hf": 0.47}, "Ge": {"effective_coordination_number": 4.25, "oxygen_bond_angstrom": 1.803, "share_of_its_oxygens_on_Si": 0.44, "share_of_its_oxygens_on_Hf": 0.5}}, "Si_O_Si_bridges": 41, "oxygens_on_one_Si": 14, "O_O_bonds": 0}, "structure_from_the_learned_potentials": {"cell_angstrom": [10.5, 10.5, 29.0], "elements": "O Si O O O Si Si Si Si O O Si O O O O Si O O O O O O Si O Si O O O O O Si O O O O Si O O Si O O Si O Si Si O O O Si Si Si Si O Si Si O Si O O O Si Si O O O O O O O O O O Hf O O O Hf Hf Hf O O O Hf O O O O Hf Hf Hf Hf O Hf Hf O O O O O Hf Hf O O O Hf Hf Hf O O O O O O O Hf O O O O O O O Hf O O Hf Hf Hf O O Hf O O O O Hf O O O O O O Hf Al O Al O O O Al O O O Al Ge Ge O Ge O O O O O O Ge", "tags": "1001110111111100000110001101011101111010101110000101000111010000011100012222111221212111111121221122212122212222111211122112121221112211221122121111111111111111111111", "positions_angstrom": [[5.875, 0.552, 11.366], [4.524, 10.298, 5.902], [1.972, 4.996, 6.448], [3.303, 0.296, 9.729], [10.081, 4.191, 10.839], [3.34, 2.158, 13.496], [3.104, 3.962, 7.018], [9.492, 9.585, 14.857], [5.879, 9.414, 11.196], [1.031, 8.643, 10.081], [8.058, 9.176, 14.128], [1.02, 9.132, 11.613], [1.567, 2.432, 10.668], [7.091, 2.797, 10.57], [4.598, 0.019, 7.54], [3.506, 0.895, 5.238], [0.924, 6.164, 6.913], [7.426, 4.479, 6.295], [9.435, 8.549, 8.612], [9.732, 6.813, 10.596], [7.448, 9.016, 11.334], [1.912, 10.171, 6.843], [0.801, 6.593, 8.482], [9.848, 1.529, 6.246], [9.947, 0.589, 14.769], [6.018, 1.864, 14.799], [3.828, 8.836, 5.678], [8.308, 0.963, 12.175], [4.62, 3.964, 6.351], [9.169, 5.508, 12.872], [1.877, 4.817, 11.995], [10.484, 7.607, 9.408], [3.237, 8.404, 8.196], [2.057, 1.341, 14.15], [3.294, 3.712, 13.868], [3.582, 6.29, 13.496], [2.558, 1.135, 10.887], [7.57, 10.186, 7.495], [6.203, 3.097, 15.854], [2.565, 8.672, 6.722], [9.958, 9.374, 12.061], [9.697, 3.078, 6.653], [6.918, 1.722, 11.786], [4.938, 8.632, 12.208], [2.543, 5.11, 13.449], [2.15, 1.126, 6.122], [9.974, 0.565, 7.559], [9.91, 5.659, 6.529], [6.497, 2.114, 6.882], [0.868, 3.589, 11.575], [7.138, 0.727, 6.312], [8.672, 10.082, 11.38], [8.919, 4.444, 7.001], [8.658, 4.427, 8.619], [4.135, 9.626, 8.825], [7.322, 4.138, 9.583], [5.355, 9.079, 9.694], [9.131, 5.478, 11.266], [6.092, 4.233, 8.497], [1.656, 0.108, 11.72], [2.488, 2.455, 7.017], [8.942, 10.105, 8.377], [6.124, 3.7, 6.954], [1.508, 7.546, 6.239], [8.492, 1.073, 5.467], [7.602, 5.266, 10.725], [8.875, 0.176, 9.88], [1.885, 8.122, 12.49], [3.309, 4.565, 8.483], [6.03, 0.002, 5.366], [0.724, 1.404, 5.389], [4.372, 1.525, 14.653], [3.687, 2.784, 21.944], [5.437, 3.9, 22.225], [0.19, 5.31, 21.743], [5.43, 5.271, 23.694], [8.745, 6.739, 19.47], [7.183, 0.263, 19.726], [7.155, 5.472, 19.649], [7.19, 1.317, 23.334], [7.187, 0.061, 21.752], [7.653, 2.543, 17.876], [1.936, 0.021, 23.706], [5.547, 3.102, 17.999], [7.184, 8.034, 21.935], [5.411, 9.471, 20.118], [2.018, 9.484, 20.092], [0.27, 9.594, 18.273], [1.972, 8.214, 18.404], [3.765, 0.306, 19.655], [0.128, 5.513, 19.414], [1.995, 3.039, 18.127], [3.675, 5.311, 21.743], [8.18, 4.108, 16.481], [8.94, 3.899, 22.228], [8.933, 5.274, 23.695], [2.188, 1.516, 19.601], [5.544, 4.095, 19.999], [8.942, 0.022, 23.704], [5.437, 0.022, 23.708], [5.434, 9.152, 22.235], [3.647, 5.571, 19.586], [3.684, 0.06, 21.751], [1.97, 10.138, 16.315], [0.189, 2.784, 21.945], [3.68, 6.562, 23.328], [1.937, 3.902, 22.231], [0.296, 0.505, 19.709], [0.188, 0.062, 21.747], [0.183, 8.036, 21.938], [5.441, 2.464, 23.754], [1.929, 7.714, 23.758], [8.91, 4.153, 20.182], [3.434, 8.978, 14.43], [5.521, 1.424, 19.234], [3.688, 1.315, 23.334], [9.54, 5.731, 15.644], [5.622, 6.748, 19.646], [5.955, 8.252, 16.317], [1.94, 2.464, 23.762], [5.435, 7.712, 23.756], [0.094, 7.064, 17.865], [9.403, 4.427, 17.94], [7.182, 6.565, 23.324], [8.835, 1.392, 19.94], [7.18, 5.31, 21.739], [5.312, 8.263, 18.279], [8.935, 9.152, 22.231], [0.189, 1.313, 23.335], [1.394, 2.41, 16.188], [1.797, 6.742, 19.775], [9.092, 8.459, 18.369], [7.191, 2.785, 21.941], [8.93, 7.714, 23.755], [7.186, 9.303, 18.336], [1.836, 4.212, 19.956], [1.933, 9.152, 22.232], [3.682, 8.035, 21.944], [3.721, 9.506, 18.142], [3.802, 4.157, 18.153], [1.934, 5.272, 23.705], [8.938, 2.465, 23.761], [8.99, 9.442, 20.118], [0.183, 6.566, 23.328], [3.57, 7.961, 12.99], [1.251, 5.296, 14.566], [9.052, 2.86, 18.932], [0.231, 8.57, 14.667], [0.142, 2.208, 18.542], [6.439, 2.29, 13.291], [10.04, 4.692, 14.096], [8.768, 9.244, 16.387], [1.906, 7.402, 16.268], [0.367, 3.147, 13.126], [0.273, 2.095, 14.64], [0.682, 6.05, 16.297], [2.696, 1.175, 15.915], [3.625, 1.779, 11.985], [7.065, 9.337, 15.592], [1.3, 4.936, 17.543], [6.663, 4.922, 17.723], [3.651, 1.784, 17.31], [9.408, 3.271, 15.098], [3.676, 7.016, 18.165], [6.557, 0.519, 15.531], [1.909, 8.796, 15.139]]}, "structure_after_r2SCAN": {"cell_angstrom": [10.5, 10.5, 29.0], "elements": "O Si O O O Si Si Si Si O O Si O O O O Si O O O O O O Si O Si O O O O O Si O O O O Si O O Si O O Si O Si Si O O O Si Si Si Si O Si Si O Si O O O Si Si O O O O O O O O O O Hf O O O Hf Hf Hf O O O Hf O O O O Hf Hf Hf Hf O Hf Hf O O O O O Hf Hf O O O Hf Hf Hf O O O O O O O Hf O O O O O O O Hf O O Hf Hf Hf O O Hf O O O O Hf O O O O O O Hf Al O Al O O O Al O O O Al Ge Ge O Ge O O O O O O Ge", "tags": "1001110111111100000110001101011101111010101110000101000111010000011100012222111221212111111121221122212122212222111211122112121221112211221122121111111111111111111111", "positions_angstrom": [[5.94, 0.584, 11.349], [4.524, 10.298, 5.902], [1.972, 4.996, 6.448], [3.323, 0.29, 9.734], [10.115, 4.252, 10.815], [3.424, 2.246, 13.426], [3.104, 3.962, 7.018], [9.608, 9.69, 14.742], [5.951, 9.452, 11.144], [1.041, 8.669, 10.079], [8.158, 9.276, 14.048], [1.063, 9.195, 11.591], [1.61, 2.487, 10.641], [7.15, 2.821, 10.537], [4.598, 0.019, 7.54], [3.506, 0.895, 5.238], [0.924, 6.164, 6.913], [7.426, 4.479, 6.295], [9.435, 8.549, 8.612], [9.748, 6.86, 10.607], [7.514, 9.046, 11.306], [1.912, 10.171, 6.843], [0.801, 6.593, 8.482], [9.848, 1.529, 6.246], [10.07, 0.69, 14.686], [6.114, 1.984, 14.734], [3.828, 8.836, 5.678], [8.358, 1.0, 12.168], [4.62, 3.964, 6.351], [9.175, 5.543, 12.852], [1.942, 4.902, 11.922], [10.5, 7.622, 9.396], [3.237, 8.404, 8.196], [2.153, 1.443, 14.106], [3.38, 3.803, 13.791], [3.667, 6.372, 13.424], [2.597, 1.189, 10.849], [7.57, 10.186, 7.495], [6.33, 3.217, 15.786], [2.565, 8.672, 6.722], [10.012, 9.436, 12.084], [9.697, 3.078, 6.653], [6.982, 1.761, 11.741], [5.037, 8.675, 12.174], [2.63, 5.197, 13.36], [2.15, 1.126, 6.122], [9.974, 0.565, 7.559], [9.91, 5.659, 6.529], [6.497, 2.114, 6.882], [0.931, 3.674, 11.505], [7.138, 0.727, 6.312], [8.724, 10.122, 11.371], [8.919, 4.444, 7.001], [8.658, 4.427, 8.619], [4.135, 9.626, 8.825], [7.324, 4.168, 9.557], [5.392, 9.109, 9.665], [9.134, 5.516, 11.239], [6.092, 4.233, 8.497], [1.688, 0.177, 11.703], [2.488, 2.455, 7.017], [8.942, 10.105, 8.377], [6.124, 3.7, 6.954], [1.508, 7.546, 6.239], [8.492, 1.073, 5.467], [7.608, 5.293, 10.71], [8.922, 0.202, 9.876], [1.948, 8.216, 12.498], [3.309, 4.565, 8.483], [6.03, 0.002, 5.366], [0.724, 1.404, 5.389], [4.465, 1.655, 14.612], [3.853, 3.072, 21.847], [5.603, 4.188, 22.128], [0.356, 5.598, 21.646], [5.596, 5.559, 23.597], [8.868, 6.986, 19.357], [7.342, 0.566, 19.614], [7.316, 5.683, 19.518], [7.356, 1.605, 23.238], [7.353, 0.348, 21.656], [7.762, 2.743, 17.864], [2.102, 0.309, 23.61], [5.669, 3.307, 17.885], [7.35, 8.322, 21.839], [5.575, 9.736, 20.033], [2.182, 9.726, 19.996], [0.411, 9.837, 18.185], [2.125, 8.446, 18.274], [3.909, 0.551, 19.54], [0.276, 5.756, 19.29], [2.14, 3.254, 18.026], [3.841, 5.599, 21.647], [8.301, 4.325, 16.369], [9.106, 4.187, 22.131], [9.1, 5.562, 23.598], [2.324, 1.753, 19.521], [5.681, 4.364, 19.928], [9.108, 0.309, 23.608], [5.603, 0.31, 23.611], [5.6, 9.44, 22.138], [3.796, 5.798, 19.484], [3.85, 0.348, 21.654], [2.128, 10.251, 16.245], [0.355, 3.072, 21.849], [3.846, 6.85, 23.232], [2.103, 4.189, 22.135], [0.439, 0.751, 19.61], [0.355, 0.35, 21.65], [0.349, 8.324, 21.842], [5.607, 2.752, 23.658], [2.095, 8.002, 23.662], [9.072, 4.404, 20.102], [3.575, 9.099, 14.339], [5.646, 1.692, 19.2], [3.854, 1.603, 23.238], [9.634, 5.868, 15.552], [5.808, 6.988, 19.556], [6.126, 8.38, 16.28], [2.106, 2.752, 23.665], [5.601, 8.0, 23.66], [0.228, 7.293, 17.751], [9.476, 4.66, 17.86], [7.348, 6.852, 23.227], [9.008, 1.653, 19.892], [7.346, 5.598, 21.642], [5.481, 8.498, 18.22], [9.101, 9.44, 22.134], [0.355, 1.601, 23.238], [1.531, 2.537, 16.137], [1.944, 6.985, 19.654], [9.236, 8.7, 18.281], [7.357, 3.073, 21.844], [9.096, 8.002, 23.659], [7.336, 9.608, 18.238], [2.011, 4.468, 19.877], [2.099, 9.44, 22.135], [3.848, 8.323, 21.848], [3.893, 9.732, 18.053], [3.94, 4.376, 18.067], [2.1, 5.56, 23.608], [9.104, 2.753, 23.665], [9.139, 9.705, 20.029], [0.349, 6.854, 23.232], [3.659, 8.035, 12.923], [1.342, 5.404, 14.486], [9.192, 3.107, 18.855], [0.342, 8.66, 14.64], [0.28, 2.472, 18.472], [6.506, 2.386, 13.225], [10.144, 4.769, 14.019], [8.893, 9.388, 16.293], [2.073, 7.545, 16.168], [0.454, 3.252, 13.084], [0.394, 2.197, 14.582], [0.799, 6.235, 16.172], [2.843, 1.307, 15.86], [3.688, 1.834, 11.928], [7.197, 9.479, 15.518], [1.396, 5.128, 17.458], [6.765, 5.121, 17.606], [3.8, 1.956, 17.267], [9.547, 3.372, 15.09], [3.841, 7.253, 18.096], [6.666, 0.65, 15.476], [2.037, 8.937, 15.023]]}, "run_times": ["melt and quench of 2 cells with the learned potential PET-MAD, 64 runs (166 atoms): 2,075 to 5,449 s each on 4 vCPUs (AMD EPYC, Intel Xeon).", "r²SCAN relaxation, 128 runs (166 atoms): 101 to 726 s each on 16 vCPUs (AMD EPYC, Intel Xeon).", "HSE06 single point, 4 runs (166 atoms): 355 to 490 s each on 16 vCPUs (AMD EPYC)."]}